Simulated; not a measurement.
{"formula": "ScAlCO", "space_group": "P6_3mc", "property": "point defect", "of": {"defect": "Sc on Al's site"}, "method": {"name": "HSE06 supercell at one k-point, with the atoms held where r²SCAN left them after a search in PBEsol, and corrected for its size", "program": "VASP 6.6.1, with our DFT code for the band gap and the permittivities, and pydefect 0.10.1 for the correction"}, "notes": ["Charges from +2 to −2 were calculated, in a supercell of 72 atoms whose images lie 9.7 Å apart. There, at one mean-value k-point, away from Γ, VASP relaxed 15 defect structures with PBEsol, and then, with r²SCAN, the best at each charge that the defect held. A relaxation stops, often at its first step in the second functional, once it is predicted to gain under 4 meV more in the first or 8 meV in the second, and that gain is counted. One that runs out of steps may have up to 50 meV left. The size correction (after Kumagai and Oba) uses a static permittivity of 13 to 22 by axis.", "VASP then ran HSE06 on one of the defect's structures and on the perfect cell, with the atoms held. Those are the states that were stable in r²SCAN or might become so, with any other spin that lay lowest in PBEsol but that neither of the two could hold, and the hybrid hasn't tested any other charge. The valence-band top is the perfect cell's highest level, moved by r²SCAN's step from its k-point to the true top, and the gap of 2.2 eV is HSE06's by our DFT code.", "Where Sc has a partly filled d or f shell, its levels are less sure, since its structures and spins come from semilocal functionals, and a hybrid too can misplace such a shell.", "An electron that might trap itself beside it wasn't sought. Only the nearest neighbours are listed, so longer bonds may be left out.", "The remaining notes are on the crystal's structure and ground state.", "The gap in r²SCAN is typically 20 to 30% too narrow, by our tests."], "values": {"host_band_gap_eV": 2.17, "stable_charges": [0], "transition_levels": []}, "structure": {"cell": {"a": 3.245, "c": 10.177}, "sites": [["Sc", "2b", "1/3", "2/3", 0], ["Al", "2a", 0, 0, 0.2167], ["C", "2b", "1/3", "2/3", 0.6381], ["O", "2a", 0, 0, 0.3932]], "relaxed_in": "r²SCAN", "starting_structure": "a calculated one from the Materials Project"}, "ground_state": {"method": "r²SCAN", "program": "our DFT code", "energy_above_hull_meV_per_atom": 0, "magnetic_order": "none"}, "notes_on_the_results": {"notes": ["The defect is neutral at every Fermi level, with no level found in the gap. No positive state was found to be stable in the gap. No negative state was found to be stable in the gap.", "Counting from the valence-band top, the study from r²SCAN's energies, in the same gap, has no level in the gap.", "At a charge of 0, it has 1 O at 1.96 Å and 3 C at 2.16 Å, where Al had 1 O at 1.80 Å and 3 C at 2.04 Å."], "on_the_method": {"known_error": "This sort of defect wasn't checked systematically, but donors' levels deeper than 0.1 eV were 0.3 eV from measured ones on average, and anion vacancies' 0.5 eV."}}, "run_times": {"this_property": ["Our DFT code, r²SCAN single point (8 atoms, 147 k-points): 4 s on 4 vCPUs (Intel Xeon 6975P-C).", "Our DFT code, HSE06 single point with band energies (8 atoms, 147 k-points, bands at 2 k-points): 23 s on 16 vCPUs (AMD EPYC).", "Our DFT code, r²SCAN single point with band energies (8 atoms, 243 k-points, bands at 4 k-points): 5 s on 4 vCPUs (AMD EPYC).", "Our DFT code, r²SCAN DFPT Γ-point phonons, permittivity and Born charges with their ground state (8 atoms, 243 k-points, 576-point k-mesh for the density and further k-points of its own for the field's response): 21 s on 16 vCPUs (AMD EPYC).", "pydefect, finite-size charge corrections, 13 runs: 2 to 3 s each on 4 vCPUs (AMD EPYC), summing to 32 s.", "Its runs, timed or not, include those on the perfect crystal, and the semilocal search for the defect's structures."]}}